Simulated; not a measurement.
{"material": "Nb₅Sb₄ on β-Ga₂O₃(001)", "family": "contacts to zinc oxide and gallium oxide", "design": {"semiconductor": "beta-Ga2O3", "face": "(001)", "contact": "Nb5Sb4"}, "name": "Nb₅Sb₄ on β-Ga₂O₃(001)", "semiconductor": "beta-Ga2O3", "semiconductor_face": "(001)", "contact": "Nb5Sb4", "contact_structure": "relaxed from COD 1538078", "contact_space_group": "I4/m", "spin": "none, so any magnetic order is left out", "terminating_element": null, "segregated_element": null, "method": "Periodic cells of alternating semiconductor and contact, each with two interfaces and its own orientation of the contact, which takes the strain. The learned potential PET-MAD chose each cell's endings and arrangement. The DFT code then relaxed all but the semiconductor's middle in r²SCAN (PAW, 480 eV). A barrier joins r²SCAN's Fermi level to the bulk's HSE06 band edges through the electrostatic potential in that middle. It and the interface energy are means of the cell's two interfaces. The interface energy is against the bulk semiconductor and the strained contact, whose strain energy is the learned potential's, at the chemical potentials given, which are in the middle of any range that is left free, and against the pure element for any added atoms. That with no reservoir has each cell at the potentials that favour it least, of those that the two crystals allow. A relaxation has settled once its forces are under 0.12 eV/Å and the next step promises under 0.03 eV, or once they are under 0.35 eV/Å and two steps have gained under 0.03 eV.", "check_against_measurements": {"summary": "This method failed its comparison with measurements on such contacts. Against published electron barriers of 28 contacts on ZnO and β-Ga₂O₃, it was 0.57 eV off (root mean square), and 0.28 eV too low on average. The difference between two contacts was 0.75 eV off, which is worse than the 0.25 eV of predicting none, as it makes barriers vary with the metal far more than measured ones do. Compounds and interface energies are unchecked. That comparison came before the search was made to favour stoichiometric faces, and a rerun of most of its cases was still worse than predicting none. The calculated gaps of ZnO and β-Ga₂O₃ are only 2.50 and 4.19 eV, against a measured 3.35 (as quoted in Allen's thesis, University of Canterbury, 2008) and 4.88 (as quoted by Mock et al., Physical Review B 96, 245205, 2017), so hole barriers are probably too low. So these values are this method's, and aren't known to be a real contact's.", "properties": {}}, "notes": ["every interface is clean and at 0 K; the search lets the outer 3 to 4 Å of each crystal mix, which for a reactive metal can take up most or all of the contact, as that may be only 11 Å thick", "the search is short and can miss the lowest arrangement, and the barriers have no image lowering or band bending", "the k-mesh is shifted to leave out the zone's centre, so states at a band's very edge aren't sampled; a negative barrier means that the Fermi level lies in the band, and its size is rough", "in choosing the cells, any more or less O than a stoichiometric face has was priced at whichever end of the semiconductor's range of chemical potentials favours it least"], "caution": "Some of these results are doubtful; see the notes after them.", "electron_barrier_eV": 0.39, "hole_barrier_eV": 3.8, "hse06_band_gap_eV": 4.19, "interface_energy_J_per_m2": 0.8, "interface_energy_with_no_reservoir_J_per_m2": 1.37, "values_are": "means over the cells", "cells_without_a_result": 0, "barrier_standard_error_eV": 0.19, "barrier_standard_error_is": "from the 0.27 eV by which such a contact's cells usually scatter", "chemical_potentials_against_the_elements_eV": {"Ga": -2.61, "O": -1.74, "Nb": -0.33, "Sb": -0.41}, "cells": [{"contact_face": "(100)", "contact_strains_percent": [6.8, -6.3], "area_angstrom2": 74.5, "formula": "Ga64Nb27O100Sb20", "electron_barrier_eV": 0.41, "hole_barrier_eV": 3.78, "interface_energy_J_per_m2": 0.54, "k_mesh": [4, 4, 1], "largest_force_eV_per_angstrom": 0.076, "relaxation_settled": true, "thickest_mixed_layer_angstrom": 0.4, "contact_atoms": 47, "contact_atoms_over_3.6_angstrom_from_the_semiconductors": 25, "structure_from_the_learned_potential": {"lattice_angstrom": [[4.557, 6.128, 0.0], [-7.596, 6.128, 0.0], [1.706, 0.901, 37.158]], "species": ["Nb", "Nb", "Nb", "Nb", "Sb", "Sb", "Sb", "Sb", "Nb", "Nb", "Nb", "O", "O", "O", "O", "O", "Ga", "Ga", "Ga", "Ga", "O", "O", "O", "O", "Ga", "Ga", "Ga", "Ga", "O", "O", "O", "O", "O", "O", "O", "O", "Ga", "Ga", "Ga", "Ga", "O", "O", "O", "O", "Ga", "Ga", "Ga", "Ga", "O", "O", "O", "O", "O", "O", "O", "O", "Ga", "Ga", "Ga", "Ga", "O", "O", "O", "O", "Ga", "Ga", "Ga", "Ga", "O", "O", "O", "O", "O", "O", "O", "O", "Ga", "Ga", "Ga", "Ga", "O", "O", "O", "O", "Ga", "Ga", "Ga", "Ga", "O", "O", "O", "O", "O", "O", "O", "O", "Ga", "Ga", "Ga", "Ga", "O", "O", "O", "O", "Ga", "Ga", "Ga", "Ga", "O", "O", "O", "O", "O", "O", "O", "O", "Ga", "Ga", "Ga", "Ga", "O", "O", "O", "O", "Ga", "Ga", "Ga", "Ga", "O", "O", "O", "O", "O", "O", "O", "O", "Ga", "Ga", "Ga", "Ga", "O", "O", "O", "O", "Ga", "Ga", "Ga", "Ga", "O", "O", "O", "O", "O", "O", "O", "O", "Ga", "Ga", "Ga", "Ga", "Ga", "O", "O", "O", "Ga", "O", "Ga", "Ga", "O", "O", "O", "O", "O", "O", "Nb", "Nb", "Nb", "Nb", "O", "Sb", "Sb", "Sb", "Nb", "Nb", "Sb", "Nb", "Nb", "Sb", "Sb", "Nb", "Nb", "Sb", "Sb", "Nb", "Nb", "Nb", "Nb", "Sb", "Sb", "Sb", "Sb", "Nb", "Nb", "Nb", "Nb", "Sb", "Sb", "Nb", "Nb", "Sb", "Sb"], "cartesian_positions_angstrom": [[-5.396, 8.891, -14.646], [4.276, 5.847, -14.565], [-3.177, 6.95, -13.939], [-0.649, 10.257, -13.888], [2.252, 7.644, -13.583], [0.117, 4.015, -13.295], [-5.83, 6.679, -12.84], [-3.232, 9.654, -12.867], [-2.565, 4.361, -12.708], [-0.269, 6.598, -12.588], [2.349, 5.306, -12.153], [-2.301, 6.259, -12.108], [-4.352, 3.792, -11.942], [-6.071, 6.226, -10.69], [0.062, 6.403, -10.658], [3.034, 6.212, -10.641], [-1.52, 3.402, -10.399], [1.507, 3.428, -10.35], [-3.097, 9.491, -10.188], [0.033, 9.435, -10.156], [-1.549, 8.459, -10.011], [-4.571, 8.405, -9.951], [0.004, 2.384, -9.936], [1.555, 8.486, -9.77], [0.02, 0.504, -9.539], [-4.735, 6.622, -9.392], [1.562, 6.628, -9.362], [-1.385, 6.65, -9.343], [-4.51, 4.719, -8.929], [-1.517, 4.761, -8.906], [-3.034, 10.805, -8.865], [1.496, 4.7, -8.808], [-3.05, 6.775, -8.258], [3.083, 6.744, -8.099], [-6.124, 6.736, -8.063], [0.031, 6.788, -8.047], [-3.011, 4.824, -7.474], [3.021, 4.828, -7.437], [0.015, 4.82, -7.422], [-1.549, 10.958, -7.401], [-1.516, 9.039, -7.205], [-4.558, 9.035, -7.174], [-0.009, 2.933, -7.129], [-3.022, 2.946, -7.103], [-3.041, 8.071, -6.82], [-1.512, 1.946, -6.786], [1.508, 1.981, -6.77], [0.014, 8.131, -6.742], [-3.054, 11.292, -6.279], [-4.55, 5.176, -6.312], [1.524, 5.196, -6.267], [-1.523, 5.219, -6.296], [-0.005, 7.607, -5.021], [-1.519, 1.47, -5.034], [-3.035, 7.605, -5.064], [-6.074, 7.593, -5.034], [-3.038, 10.878, -4.484], [-4.557, 4.751, -4.484], [1.519, 4.751, -4.484], [-1.519, 4.751, -4.484], [0.0, 3.757, -4.196], [-4.557, 9.885, -4.196], [-3.038, 3.757, -4.196], [-1.519, 9.885, -4.196], [0.0, 1.848, -3.866], [-4.557, 7.976, -3.866], [1.519, 7.976, -3.866], [-1.519, 7.976, -3.866], [-3.038, 12.213, -3.178], [-4.557, 6.085, -3.178], [1.519, 6.085, -3.178], [-1.519, 6.085, -3.178], [0.0, 8.141, -2.462], [-1.519, 2.013, -2.462], [-3.038, 8.141, -2.462], [-6.076, 8.141, -2.462], [0.0, 6.251, -1.775], [3.038, 6.251, -1.775], [-3.038, 6.251, -1.775], [-6.076, 6.251, -1.775], [0.0, 4.341, -1.445], [3.038, 4.341, -1.445], [-3.038, 4.341, -1.445], [-1.519, 10.469, -1.445], [0.0, 9.476, -1.156], [-1.519, 3.348, -1.156], [-3.038, 9.476, -1.156], [1.519, 3.348, -1.156], [0.0, 0.476, -0.616], [-4.557, 6.604, -0.616], [1.519, 6.604, -0.616], [-1.519, 6.604, -0.616], [0.0, 9.008, 0.616], [-1.519, 2.88, 0.616], [-3.038, 9.008, 0.616], [1.519, 2.88, 0.616], [0.0, 0.008, 1.156], [-4.557, 6.136, 1.156], [1.519, 6.136, 1.156], [-1.519, 6.136, 1.156], [0.0, 5.143, 1.445], [3.038, 5.143, 1.445], [-3.038, 5.143, 1.445], [-6.076, 5.143, 1.445], [0.0, 3.233, 1.775], [-4.557, 9.361, 1.775], [-3.038, 3.233, 1.775], [-1.519, 9.361, 1.775], [0.0, 1.343, 2.462], [-4.557, 7.471, 2.462], [1.519, 7.471, 2.462], [-1.519, 7.471, 2.462], [0.0, 9.527, 3.178], [-1.519, 3.399, 3.178], [-3.038, 9.527, 3.178], [1.519, 3.399, 3.178], [0.0, 7.636, 3.866], [-1.519, 1.509, 3.866], [-3.038, 7.636, 3.866], [-6.076, 7.636, 3.866], [0.0, 5.727, 4.196], [3.038, 5.727, 4.196], [-3.038, 5.727, 4.196], [-6.076, 5.727, 4.196], [-4.557, 4.734, 4.484], [-1.519, 4.734, 4.484], [-3.038, 10.861, 4.484], [1.519, 4.734, 4.484], [0.002, 1.9, 5.025], [-4.568, 7.995, 5.042], [1.522, 7.988, 5.075], [-1.513, 7.992, 5.05], [-4.563, 4.272, 6.284], [-1.521, 4.278, 6.278], [-3.03, 10.367, 6.248], [1.52, 4.308, 6.285], [-1.51, 7.501, 6.796], [0.002, 1.474, 6.778], [-4.581, 7.521, 6.796], [1.534, 7.562, 6.854], [-3.053, 6.544, 7.119], [3.07, 6.587, 7.194], [-6.112, 6.571, 7.193], [0.019, 6.574, 7.232], [3.049, 4.639, 7.392], [-1.527, 10.764, 7.4], [0.009, 4.643, 7.422], [-3.05, 4.642, 7.421], [-4.58, 8.863, 8.1], [0.021, 2.759, 8.133], [-1.502, 8.803, 8.179], [-3.059, 2.766, 8.218], [-3.037, 10.901, 8.724], [-1.495, 4.848, 8.776], [-4.69, 4.804, 8.864], [1.585, 4.874, 8.89], [-3.067, 8.868, 9.349], [-0.0, 9.095, 9.576], [1.482, 3.021, 9.606], [-1.505, 3.034, 9.624], [-0.008, 0.182, 9.714], [-3.051, 7.014, 9.834], [2.991, 7.243, 9.994], [-6.048, 7.252, 10.083], [-1.509, 6.059, 10.142], [0.005, 7.173, 10.276], [-4.533, 6.002, 10.327], [1.556, 6.093, 10.328], [-4.424, 9.363, 10.65], [-0.014, 3.476, 10.672], [-3.066, 3.71, 10.699], [-1.683, 9.086, 10.9], [-2.798, 11.552, 11.34], [-1.67, 5.816, 12.048], [-3.349, 9.826, 12.213], [-6.099, 6.407, 12.496], [-3.455, 4.573, 12.546], [-1.256, 7.891, 12.581], [0.518, 8.773, 12.742], [1.883, 5.275, 12.895], [-0.375, 2.3, 12.993], [-3.78, 7.392, 13.767], [-0.77, 4.938, 13.97], [1.66, 7.862, 14.206], [-1.43, 10.438, 14.241], [1.821, 2.948, 14.666], [4.018, 6.011, 14.768], [-0.91, 7.387, 15.484], [-3.125, 4.374, 15.482], [-0.768, 2.614, 16.009], [1.396, 5.533, 15.968], [-6.114, 6.94, 16.608], [-3.864, 9.939, 16.61], [-1.148, 5.217, 17.249], [1.148, 8.257, 17.233], [1.311, 3.314, 17.968], [3.613, 6.348, 17.953], [-3.084, 6.842, 18.365], [-0.802, 9.931, 18.312], [-1.275, 2.876, 18.95], [1.019, 5.958, 18.932], [-5.694, 6.44, 19.362], [-3.386, 9.505, 19.358], [-3.223, 4.488, 20.058], [-0.892, 7.637, 20.011], [1.758, 2.842, 20.755], [4.007, 5.91, 20.732], [-1.19, 10.279, 21.286], [-3.524, 7.158, 21.258], [1.077, 8.446, 21.909], [-1.137, 5.396, 21.715]]}, "structure_relaxed_in_r2scan": {"lattice_angstrom": [[4.557, 6.128, 0.0], [-7.596, 6.128, 0.0], [1.612, 0.937, 37.239]], "species": ["Nb", "Nb", "Nb", "Nb", "Sb", "Sb", "Sb", "Sb", "Nb", "Nb", "Nb", "O", "O", "O", "O", "O", "Ga", "Ga", "Ga", "Ga", "O", "O", "O", "O", "Ga", "Ga", "Ga", "Ga", "O", "O", "O", "O", "O", "O", "O", "O", "Ga", "Ga", "Ga", "Ga", "O", "O", "O", "O", "Ga", "Ga", "Ga", "Ga", "O", "O", "O", "O", "O", "O", "O", "O", "Ga", "Ga", "Ga", "Ga", "O", "O", "O", "O", "Ga", "Ga", "Ga", "Ga", "O", "O", "O", "O", "O", "O", "O", "O", "Ga", "Ga", "Ga", "Ga", "O", "O", "O", "O", "Ga", "Ga", "Ga", "Ga", "O", "O", "O", "O", "O", "O", "O", "O", "Ga", "Ga", "Ga", "Ga", "O", "O", "O", "O", "Ga", "Ga", "Ga", "Ga", "O", "O", "O", "O", "O", "O", "O", "O", "Ga", "Ga", "Ga", "Ga", "O", "O", "O", "O", "Ga", "Ga", "Ga", "Ga", "O", "O", "O", "O", "O", "O", "O", "O", "Ga", "Ga", "Ga", "Ga", "O", "O", "O", "O", "Ga", "Ga", "Ga", "Ga", "O", "O", "O", "O", "O", "O", "O", "O", "Ga", "Ga", "Ga", "Ga", "Ga", "O", "O", "O", "Ga", "O", "Ga", "Ga", "O", "O", "O", "O", "O", "O", "Nb", "Nb", "Nb", "Nb", "O", "Sb", "Sb", "Sb", "Nb", "Nb", "Sb", "Nb", "Nb", "Sb", "Sb", "Nb", "Nb", "Sb", "Sb", "Nb", "Nb", "Nb", "Nb", "Sb", "Sb", "Sb", "Sb", "Nb", "Nb", "Nb", "Nb", "Sb", "Sb", "Nb", "Nb", "Sb", "Sb"], "cartesian_positions_angstrom": [[-5.321, 8.89, -14.713], [4.35, 5.799, -14.658], [-3.129, 6.842, -14.05], [-0.525, 10.314, -13.931], [2.338, 7.585, -13.684], [0.214, 4.048, -13.444], [-5.732, 6.668, -12.97], [-3.163, 9.618, -12.981], [-2.464, 4.295, -12.764], [-0.114, 6.592, -12.61], [2.434, 5.264, -12.181], [-2.151, 6.209, -12.288], [-4.282, 3.72, -11.983], [-6.094, 6.188, -10.627], [0.024, 6.436, -10.619], [3.018, 6.207, -10.627], [-1.54, 3.442, -10.37], [1.529, 3.42, -10.355], [-3.119, 9.52, -10.231], [0.042, 9.45, -10.184], [-1.557, 8.498, -9.985], [-4.562, 8.391, -9.921], [0.002, 2.41, -9.929], [1.547, 8.494, -9.724], [0.014, 0.515, -9.562], [-4.761, 6.613, -9.387], [1.55, 6.635, -9.384], [-1.378, 6.68, -9.328], [-4.504, 4.709, -8.896], [-1.504, 4.775, -8.833], [-3.047, 10.788, -8.824], [1.499, 4.712, -8.789], [-3.042, 6.785, -8.222], [3.079, 6.76, -8.092], [-6.117, 6.739, -8.022], [0.03, 6.801, -8.014], [-3.009, 4.843, -7.473], [3.029, 4.842, -7.456], [0.014, 4.836, -7.426], [-1.557, 10.968, -7.414], [-1.518, 9.059, -7.141], [-4.562, 9.054, -7.115], [-0.005, 2.951, -7.076], [-3.013, 2.969, -7.043], [-3.044, 8.081, -6.824], [-1.509, 1.954, -6.793], [1.509, 1.983, -6.766], [0.021, 8.148, -6.739], [-3.056, 11.306, -6.257], [-4.552, 5.178, -6.29], [1.529, 5.207, -6.251], [-1.522, 5.231, -6.262], [-0.002, 7.624, -5.002], [-1.518, 1.488, -5.018], [-3.037, 7.625, -5.045], [-6.076, 7.612, -5.01], [-3.038, 10.878, -4.484], [-4.557, 4.751, -4.484], [1.519, 4.751, -4.484], [-1.519, 4.751, -4.484], [0.0, 3.757, -4.196], [-4.557, 9.885, -4.196], [-3.038, 3.757, -4.196], [-1.519, 9.885, -4.196], [0.0, 1.848, -3.866], [-4.557, 7.976, -3.866], [1.519, 7.976, -3.866], [-1.519, 7.976, -3.866], [-3.038, 12.213, -3.178], [-4.557, 6.085, -3.178], [1.519, 6.085, -3.178], [-1.519, 6.085, -3.178], [0.0, 8.141, -2.462], [-1.519, 2.013, -2.462], [-3.038, 8.141, -2.462], [-6.076, 8.141, -2.462], [0.0, 6.251, -1.775], [3.038, 6.251, -1.775], [-3.038, 6.251, -1.775], [-6.076, 6.251, -1.775], [0.0, 4.341, -1.445], [3.038, 4.341, -1.445], [-3.038, 4.341, -1.445], [-1.519, 10.469, -1.445], [0.0, 9.476, -1.156], [-1.519, 3.348, -1.156], [-3.038, 9.476, -1.156], [1.519, 3.348, -1.156], [0.0, 0.476, -0.616], [-4.557, 6.604, -0.616], [1.519, 6.604, -0.616], [-1.519, 6.604, -0.616], [0.0, 9.008, 0.616], [-1.519, 2.88, 0.616], [-3.038, 9.008, 0.616], [1.519, 2.88, 0.616], [0.0, 0.008, 1.156], [-4.557, 6.136, 1.156], [1.519, 6.136, 1.156], [-1.519, 6.136, 1.156], [0.0, 5.143, 1.445], [3.038, 5.143, 1.445], [-3.038, 5.143, 1.445], [-6.076, 5.143, 1.445], [0.0, 3.233, 1.775], [-4.557, 9.361, 1.775], [-3.038, 3.233, 1.775], [-1.519, 9.361, 1.775], [0.0, 1.343, 2.462], [-4.557, 7.471, 2.462], [1.519, 7.471, 2.462], [-1.519, 7.471, 2.462], [0.0, 9.527, 3.178], [-1.519, 3.399, 3.178], [-3.038, 9.527, 3.178], [1.519, 3.399, 3.178], [0.0, 7.636, 3.866], [-1.519, 1.509, 3.866], [-3.038, 7.636, 3.866], [-6.076, 7.636, 3.866], [0.0, 5.727, 4.196], [3.038, 5.727, 4.196], [-3.038, 5.727, 4.196], [-6.076, 5.727, 4.196], [-4.557, 4.734, 4.484], [-1.519, 4.734, 4.484], [-3.038, 10.861, 4.484], [1.519, 4.734, 4.484], [0.004, 1.878, 5.004], [-4.567, 7.976, 5.026], [1.522, 7.977, 5.051], [-1.516, 7.978, 5.027], [-4.563, 4.257, 6.261], [-1.52, 4.261, 6.257], [-3.034, 10.357, 6.226], [1.521, 4.287, 6.259], [-1.518, 7.492, 6.795], [0.006, 1.454, 6.773], [-4.574, 7.506, 6.803], [1.533, 7.563, 6.858], [-3.052, 6.51, 7.053], [3.064, 6.566, 7.123], [-6.106, 6.544, 7.148], [0.019, 6.552, 7.147], [3.044, 4.614, 7.394], [-1.524, 10.724, 7.404], [0.01, 4.627, 7.425], [-3.053, 4.615, 7.438], [-4.564, 8.848, 8.086], [0.036, 2.746, 8.1], [-1.524, 8.804, 8.137], [-3.055, 2.762, 8.195], [-3.038, 10.908, 8.695], [-1.493, 4.85, 8.762], [-4.675, 4.769, 8.846], [1.591, 4.861, 8.843], [-3.043, 8.859, 9.397], [-0.021, 9.078, 9.652], [1.497, 3.005, 9.6], [-1.512, 3.036, 9.627], [-0.029, 0.166, 9.705], [-3.08, 6.982, 9.762], [2.983, 7.236, 9.929], [-6.066, 7.219, 10.091], [-1.507, 6.103, 10.118], [0.037, 7.149, 10.101], [-4.532, 5.975, 10.335], [1.555, 6.084, 10.296], [-4.442, 9.352, 10.619], [0.0, 3.455, 10.634], [-3.04, 3.676, 10.708], [-1.686, 9.044, 10.855], [-2.871, 11.534, 11.329], [-1.706, 5.886, 11.996], [-3.478, 9.856, 12.26], [-6.202, 6.468, 12.418], [-3.415, 4.539, 12.581], [-1.327, 7.897, 12.731], [0.43, 8.734, 12.634], [1.838, 5.286, 12.915], [-0.455, 2.35, 13.019], [-3.892, 7.414, 13.73], [-0.83, 5.01, 13.97], [1.568, 7.87, 14.19], [-1.446, 10.486, 14.168], [1.746, 2.959, 14.674], [4.031, 6.066, 14.708], [-0.922, 7.41, 15.527], [-3.153, 4.359, 15.453], [-0.822, 2.595, 16.001], [1.39, 5.58, 15.959], [-6.132, 6.957, 16.583], [-3.88, 9.972, 16.559], [-1.188, 5.201, 17.219], [1.132, 8.306, 17.221], [1.309, 3.331, 17.958], [3.608, 6.34, 17.93], [-3.101, 6.845, 18.379], [-0.829, 9.953, 18.34], [-1.262, 2.858, 18.938], [1.003, 5.98, 18.911], [-5.727, 6.489, 19.352], [-3.417, 9.501, 19.34], [-3.224, 4.468, 20.053], [-0.908, 7.667, 20.045], [1.771, 2.85, 20.769], [4.004, 5.883, 20.724], [-1.196, 10.316, 21.286], [-3.558, 7.133, 21.256], [1.033, 8.493, 21.924], [-1.153, 5.378, 21.712]]}}, {"contact_face": "(100)", "contact_strains_percent": [6.8, -6.3], "area_angstrom2": 74.5, "formula": "Ga66Nb24O100Sb16", "electron_barrier_eV": 0.37, "hole_barrier_eV": 3.81, "interface_energy_J_per_m2": 1.05, "k_mesh": [4, 4, 1], "largest_force_eV_per_angstrom": 0.047, "relaxation_settled": true, "thickest_mixed_layer_angstrom": 0.7, "contact_atoms": 40, "contact_atoms_over_3.6_angstrom_from_the_semiconductors": 18, "structure_from_the_learned_potential": {"lattice_angstrom": [[4.557, 6.128, 0.0], [-7.596, 6.128, 0.0], [-2.613, 1.362, 35.463]], "species": ["Nb", "Nb", "Nb", "Sb", "Nb", "Sb", "Sb", "Sb", "O", "Nb", "Nb", "Nb", "Nb", "O", "O", "O", "O", "Ga", "O", "Ga", "Ga", "Ga", "O", "O", "Ga", "O", "Ga", "Ga", "Ga", "O", "O", "O", "O", "O", "O", "O", "O", "Ga", "Ga", "Ga", "Ga", "O", "O", "O", "O", "Ga", "Ga", "Ga", "Ga", "O", "O", "O", "O", "O", "O", "O", "O", "Ga", "Ga", "Ga", "Ga", "O", "O", "O", "O", "Ga", "Ga", "Ga", "Ga", "O", "O", "O", "O", "O", "O", "O", "O", "Ga", "Ga", "Ga", "Ga", "O", "O", "O", "O", "Ga", "Ga", "Ga", "Ga", "O", "O", "O", "O", "O", "O", "O", "O", "Ga", "Ga", "Ga", "Ga", "O", "O", "O", "O", "Ga", "Ga", "Ga", "Ga", "O", "O", "O", "O", "O", "O", "O", "O", "Ga", "Ga", "Ga", "Ga", "O", "O", "O", "O", "Ga", "Ga", "Ga", "Ga", "O", "O", "O", "O", "O", "O", "O", "O", "Ga", "Ga", "Ga", "Ga", "O", "O", "O", "O", "Ga", "Ga", "Ga", "Ga", "O", "O", "O", "O", "O", "O", "O", "O", "Ga", "Ga", "Ga", "Ga", "O", "Ga", "O", "O", "Ga", "O", "Ga", "Ga", "O", "O", "O", "O", "O", "O", "Nb", "Nb", "Ga", "O", "Ga", "Nb", "Nb", "Sb", "Sb", "Nb", "Nb", "Sb", "Sb", "Nb", "Nb", "Nb", "Nb", "Sb", "Sb", "Sb", "Sb", "Nb", "Nb", "Nb", "Nb", "Sb", "Sb", "Nb", "Nb", "Sb", "Sb"], "cartesian_positions_angstrom": [[-5.157, 4.246, -14.612], [-2.784, 7.153, -14.569], [-2.943, 12.12, -14.22], [-0.623, 5.306, -13.926], [2.033, 3.212, -13.774], [1.242, 8.639, -13.427], [-5.093, 6.591, -12.902], [-2.791, 9.533, -12.891], [-0.942, 0.81, -12.756], [-0.502, 2.745, -12.577], [1.836, 6.017, -12.356], [-2.795, 5.05, -12.254], [-1.021, 7.321, -12.081], [0.362, 6.35, -10.901], [-2.452, 6.423, -10.826], [-6.022, 6.208, -10.673], [2.909, 6.03, -10.634], [1.608, 3.494, -10.529], [-0.033, 2.35, -10.371], [-4.273, 3.597, -10.346], [-1.594, 3.545, -10.246], [-2.915, 9.449, -10.194], [-1.266, 8.51, -10.061], [-4.509, 8.501, -10.004], [-0.008, 0.392, -9.702], [-2.934, 2.374, -9.679], [-4.71, 6.67, -9.404], [1.572, 6.625, -9.372], [-1.493, 6.678, -9.203], [-2.998, 10.768, -8.895], [1.471, 4.612, -8.9], [-4.485, 4.766, -8.8], [-1.465, 4.75, -8.797], [-3.071, 6.842, -8.151], [3.1, 6.699, -8.128], [-6.134, 6.767, -8.1], [0.042, 6.766, -8.087], [3.034, 4.804, -7.478], [-6.071, 4.857, -7.44], [0.022, 4.774, -7.431], [-3.042, 4.823, -7.394], [-1.504, 9.043, -7.219], [-0.027, 2.887, -7.2], [-4.574, 9.043, -7.17], [-3.011, 2.937, -7.047], [-1.514, 1.898, -6.799], [-6.096, 8.088, -6.79], [-3.043, 8.138, -6.767], [0.016, 8.121, -6.763], [-3.04, 11.262, -6.298], [-4.562, 5.213, -6.268], [1.524, 5.168, -6.297], [-1.512, 5.223, -6.28], [-0.006, 7.599, -5.031], [-1.514, 1.452, -5.035], [-3.036, 7.613, -5.039], [-6.079, 7.613, -5.039], [-3.038, 10.878, -4.484], [-4.557, 4.751, -4.484], [1.519, 4.751, -4.484], [-1.519, 4.751, -4.484], [0.0, 3.757, -4.196], [-4.557, 9.885, -4.196], [-3.038, 3.757, -4.196], [-1.519, 9.885, -4.196], [0.0, 1.848, -3.866], [-4.557, 7.976, -3.866], [1.519, 7.976, -3.866], [-1.519, 7.976, -3.866], [-3.038, 12.213, -3.178], [-4.557, 6.085, -3.178], [1.519, 6.085, -3.178], [-1.519, 6.085, -3.178], [0.0, 8.141, -2.462], [-1.519, 2.013, -2.462], [-3.038, 8.141, -2.462], [-6.076, 8.141, -2.462], [0.0, 6.251, -1.775], [3.038, 6.251, -1.775], [-3.038, 6.251, -1.775], [-6.076, 6.251, -1.775], [0.0, 4.341, -1.445], [3.038, 4.341, -1.445], [-3.038, 4.341, -1.445], [-1.519, 10.469, -1.445], [0.0, 9.476, -1.156], [-1.519, 3.348, -1.156], [-3.038, 9.476, -1.156], [1.519, 3.348, -1.156], [0.0, 0.476, -0.616], [-4.557, 6.604, -0.616], [1.519, 6.604, -0.616], [-1.519, 6.604, -0.616], [0.0, 9.008, 0.616], [-1.519, 2.88, 0.616], [-3.038, 9.008, 0.616], [1.519, 2.88, 0.616], [0.0, 0.008, 1.156], [-4.557, 6.136, 1.156], [1.519, 6.136, 1.156], [-1.519, 6.136, 1.156], [0.0, 5.143, 1.445], [3.038, 5.143, 1.445], [-3.038, 5.143, 1.445], [-6.076, 5.143, 1.445], [0.0, 3.233, 1.775], [-4.557, 9.361, 1.775], [-3.038, 3.233, 1.775], [-1.519, 9.361, 1.775], [0.0, 1.343, 2.462], [-4.557, 7.471, 2.462], [1.519, 7.471, 2.462], [-1.519, 7.471, 2.462], [0.0, 9.527, 3.178], [-1.519, 3.399, 3.178], [-3.038, 9.527, 3.178], [1.519, 3.399, 3.178], [0.0, 7.636, 3.866], [-1.519, 1.509, 3.866], [-3.038, 7.636, 3.866], [-6.076, 7.636, 3.866], [0.0, 5.727, 4.196], [3.038, 5.727, 4.196], [-3.038, 5.727, 4.196], [-6.076, 5.727, 4.196], [-4.557, 4.734, 4.484], [-1.519, 4.734, 4.484], [-3.038, 10.861, 4.484], [1.519, 4.734, 4.484], [0.002, 1.878, 5.044], [-4.564, 8.03, 5.034], [1.522, 7.984, 5.056], [-1.516, 7.991, 5.047], [-4.551, 4.243, 6.252], [-1.509, 4.289, 6.283], [-3.052, 10.395, 6.267], [1.515, 4.309, 6.294], [-4.564, 7.576, 6.789], [-1.526, 7.499, 6.8], [1.526, 7.503, 6.81], [0.011, 1.435, 6.808], [-3.068, 6.538, 7.079], [3.062, 6.558, 7.181], [-6.066, 6.562, 7.159], [-0.001, 6.561, 7.237], [-1.518, 10.754, 7.357], [-3.036, 4.632, 7.389], [3.03, 4.644, 7.43], [0.004, 4.64, 7.462], [-1.508, 8.86, 8.094], [-0.005, 2.751, 8.139], [-3.045, 2.715, 8.14], [-4.573, 8.879, 8.159], [-4.585, 4.782, 8.773], [-3.01, 10.914, 8.809], [-1.52, 4.79, 8.859], [1.524, 4.833, 8.912], [-0.012, 8.995, 9.414], [-3.03, 9.025, 9.489], [-1.489, 2.901, 9.499], [1.553, 3.012, 9.641], [-2.995, 7.122, 9.708], [-4.576, 6.27, 9.844], [-6.127, 7.214, 9.933], [2.997, 7.158, 10.009], [4.517, 6.143, 10.039], [-0.055, 7.157, 10.248], [-1.635, 5.935, 10.342], [1.497, 6.066, 10.39], [-3.089, 3.319, 10.681], [-1.488, 9.22, 10.709], [-0.017, 3.242, 10.755], [-4.427, 9.411, 10.811], [-4.608, 5.669, 11.619], [-2.87, 11.502, 11.729], [-1.099, 7.945, 12.203], [-3.313, 4.353, 12.324], [-0.129, 2.336, 12.449], [-3.043, 7.851, 12.52], [1.784, 5.269, 12.688], [-3.513, 9.816, 12.699], [-5.973, 6.033, 13.033], [-0.862, 5.016, 13.578], [1.442, 7.97, 13.711], [-3.102, 6.852, 14.294], [-0.874, 9.834, 14.294], [-5.478, 8.508, 14.69], [-3.29, 11.496, 14.995], [-0.609, 7.102, 15.512], [-2.774, 4.085, 15.503], [-5.33, 6.016, 16.165], [-3.082, 8.97, 16.214], [-0.9, 2.406, 16.607], [1.328, 5.44, 16.624], [-2.77, 6.367, 17.234], [-0.432, 9.453, 17.182], [1.701, 2.8, 17.583], [3.893, 5.892, 17.694], [-0.826, 4.745, 18.293], [1.496, 7.756, 18.264], [-5.764, 6.392, 18.954], [-3.465, 9.469, 19.011], [1.72, 5.007, 19.58], [-0.373, 2.187, 19.537], [-0.557, 6.968, 20.024], [-2.844, 3.852, 19.974]]}, "structure_relaxed_in_r2scan": {"lattice_angstrom": [[4.557, 6.128, 0.0], [-7.596, 6.128, 0.0], [-2.628, 1.373, 35.438]], "species": ["Nb", "Nb", "Nb", "Sb", "Nb", "Sb", "Sb", "Sb", "O", "Nb", "Nb", "Nb", "Nb", "O", "O", "O", "O", "Ga", "O", "Ga", "Ga", "Ga", "O", "O", "Ga", "O", "Ga", "Ga", "Ga", "O", "O", "O", "O", "O", "O", "O", "O", "Ga", "Ga", "Ga", "Ga", "O", "O", "O", "O", "Ga", "Ga", "Ga", "Ga", "O", "O", "O", "O", "O", "O", "O", "O", "Ga", "Ga", "Ga", "Ga", "O", "O", "O", "O", "Ga", "Ga", "Ga", "Ga", "O", "O", "O", "O", "O", "O", "O", "O", "Ga", "Ga", "Ga", "Ga", "O", "O", "O", "O", "Ga", "Ga", "Ga", "Ga", "O", "O", "O", "O", "O", "O", "O", "O", "Ga", "Ga", "Ga", "Ga", "O", "O", "O", "O", "Ga", "Ga", "Ga", "Ga", "O", "O", "O", "O", "O", "O", "O", "O", "Ga", "Ga", "Ga", "Ga", "O", "O", "O", "O", "Ga", "Ga", "Ga", "Ga", "O", "O", "O", "O", "O", "O", "O", "O", "Ga", "Ga", "Ga", "Ga", "O", "O", "O", "O", "Ga", "Ga", "Ga", "Ga", "O", "O", "O", "O", "O", "O", "O", "O", "Ga", "Ga", "Ga", "Ga", "O", "Ga", "O", "O", "Ga", "O", "Ga", "Ga", "O", "O", "O", "O", "O", "O", "Nb", "Nb", "Ga", "O", "Ga", "Nb", "Nb", "Sb", "Sb", "Nb", "Nb", "Sb", "Sb", "Nb", "Nb", "Nb", "Nb", "Sb", "Sb", "Sb", "Sb", "Nb", "Nb", "Nb", "Nb", "Sb", "Sb", "Nb", "Nb", "Sb", "Sb"], "cartesian_positions_angstrom": [[-5.098, 4.291, -14.665], [-2.769, 7.116, -14.549], [-2.927, 12.068, -14.287], [-0.612, 5.341, -13.894], [2.18, 3.15, -13.887], [1.258, 8.665, -13.408], [-5.088, 6.596, -12.92], [-2.745, 9.547, -12.908], [-0.865, 0.798, -12.787], [-0.401, 2.744, -12.623], [1.877, 6.083, -12.394], [-2.811, 5.074, -12.268], [-1.059, 7.337, -12.073], [0.377, 6.373, -10.936], [-2.445, 6.44, -10.812], [-6.044, 6.156, -10.609], [2.902, 6.029, -10.654], [1.549, 3.462, -10.493], [-0.049, 2.299, -10.289], [-4.265, 3.632, -10.351], [-1.577, 3.529, -10.279], [-2.925, 9.454, -10.204], [-1.264, 8.53, -10.04], [-4.522, 8.504, -9.976], [-0.034, 0.391, -9.716], [-2.936, 2.392, -9.674], [-4.724, 6.667, -9.395], [1.561, 6.646, -9.403], [-1.504, 6.696, -9.21], [-3.021, 10.757, -8.862], [1.465, 4.635, -8.867], [-4.49, 4.768, -8.754], [-1.474, 4.759, -8.786], [-3.064, 6.851, -8.122], [3.084, 6.706, -8.12], [-6.12, 6.771, -8.053], [0.033, 6.782, -8.088], [3.03, 4.817, -7.488], [-6.071, 4.873, -7.441], [0.019, 4.795, -7.444], [-3.038, 4.839, -7.402], [-1.506, 9.065, -7.16], [-0.025, 2.909, -7.143], [-4.58, 9.066, -7.109], [-3.009, 2.951, -7.011], [-1.516, 1.906, -6.81], [-6.097, 8.096, -6.779], [-3.047, 8.149, -6.765], [0.019, 8.129, -6.772], [-3.044, 11.278, -6.279], [-4.555, 5.225, -6.243], [1.519, 5.185, -6.277], [-1.51, 5.231, -6.26], [-0.005, 7.619, -5.019], [-1.514, 1.472, -5.023], [-3.036, 7.631, -5.021], [-6.08, 7.626, -5.014], [-3.038, 10.878, -4.484], [-4.557, 4.751, -4.484], [1.519, 4.751, -4.484], [-1.519, 4.751, -4.484], [0.0, 3.757, -4.196], [-4.557, 9.885, -4.196], [-3.038, 3.757, -4.196], [-1.519, 9.885, -4.196], [0.0, 1.848, -3.866], [-4.557, 7.976, -3.866], [1.519, 7.976, -3.866], [-1.519, 7.976, -3.866], [-3.038, 12.213, -3.178], [-4.557, 6.085, -3.178], [1.519, 6.085, -3.178], [-1.519, 6.085, -3.178], [0.0, 8.141, -2.462], [-1.519, 2.013, -2.462], [-3.038, 8.141, -2.462], [-6.076, 8.141, -2.462], [0.0, 6.251, -1.775], [3.038, 6.251, -1.775], [-3.038, 6.251, -1.775], [-6.076, 6.251, -1.775], [0.0, 4.341, -1.445], [3.038, 4.341, -1.445], [-3.038, 4.341, -1.445], [-1.519, 10.469, -1.445], [0.0, 9.476, -1.156], [-1.519, 3.348, -1.156], [-3.038, 9.476, -1.156], [1.519, 3.348, -1.156], [0.0, 0.476, -0.616], [-4.557, 6.604, -0.616], [1.519, 6.604, -0.616], [-1.519, 6.604, -0.616], [0.0, 9.008, 0.616], [-1.519, 2.88, 0.616], [-3.038, 9.008, 0.616], [1.519, 2.88, 0.616], [0.0, 0.008, 1.156], [-4.557, 6.136, 1.156], [1.519, 6.136, 1.156], [-1.519, 6.136, 1.156], [0.0, 5.143, 1.445], [3.038, 5.143, 1.445], [-3.038, 5.143, 1.445], [-6.076, 5.143, 1.445], [0.0, 3.233, 1.775], [-4.557, 9.361, 1.775], [-3.038, 3.233, 1.775], [-1.519, 9.361, 1.775], [0.0, 1.343, 2.462], [-4.557, 7.471, 2.462], [1.519, 7.471, 2.462], [-1.519, 7.471, 2.462], [0.0, 9.527, 3.178], [-1.519, 3.399, 3.178], [-3.038, 9.527, 3.178], [1.519, 3.399, 3.178], [0.0, 7.636, 3.866], [-1.519, 1.509, 3.866], [-3.038, 7.636, 3.866], [-6.076, 7.636, 3.866], [0.0, 5.727, 4.196], [3.038, 5.727, 4.196], [-3.038, 5.727, 4.196], [-6.076, 5.727, 4.196], [-4.557, 4.734, 4.484], [-1.519, 4.734, 4.484], [-3.038, 10.861, 4.484], [1.519, 4.734, 4.484], [0.001, 1.855, 5.027], [-4.563, 8.01, 5.018], [1.52, 7.967, 5.034], [-1.515, 7.98, 5.026], [-4.55, 4.246, 6.241], [-1.511, 4.266, 6.254], [-3.051, 10.392, 6.252], [1.513, 4.289, 6.27], [-4.56, 7.56, 6.793], [-1.528, 7.495, 6.8], [1.521, 7.486, 6.804], [0.006, 1.414, 6.807], [-3.062, 6.516, 7.012], [3.055, 6.532, 7.131], [-6.067, 6.543, 7.106], [-0.006, 6.533, 7.17], [-1.517, 10.741, 7.371], [-3.028, 4.615, 7.397], [3.025, 4.62, 7.435], [0.001, 4.61, 7.46], [-1.5, 8.862, 8.068], [-0.019, 2.729, 8.115], [-3.055, 2.7, 8.106], [-4.57, 8.874, 8.129], [-4.58, 4.787, 8.778], [-3.006, 10.911, 8.791], [-1.527, 4.767, 8.804], [1.514, 4.81, 8.872], [-0.009, 8.978, 9.409], [-3.024, 9.026, 9.521], [-1.492, 2.878, 9.491], [1.587, 2.997, 9.666], [-2.997, 7.127, 9.627], [-4.555, 6.272, 9.878], [-6.122, 7.187, 9.903], [2.993, 7.125, 9.973], [4.52, 6.13, 10.048], [-0.053, 7.136, 10.152], [-1.651, 5.932, 10.311], [1.479, 6.044, 10.378], [-3.071, 3.287, 10.634], [-1.472, 9.211, 10.689], [-0.006, 3.194, 10.727], [-4.43, 9.42, 10.784], [-4.511, 5.798, 11.693], [-2.872, 11.495, 11.739], [-1.035, 7.911, 12.199], [-3.288, 4.362, 12.27], [-0.141, 2.346, 12.449], [-3.012, 7.893, 12.466], [1.739, 5.259, 12.71], [-3.468, 9.834, 12.771], [-5.99, 5.98, 13.048], [-0.898, 5.044, 13.6], [1.497, 8.006, 13.699], [-3.01, 6.973, 14.275], [-0.855, 9.797, 14.258], [-5.489, 8.498, 14.644], [-3.28, 11.553, 15.028], [-0.562, 7.161, 15.49], [-2.823, 4.121, 15.489], [-5.26, 6.05, 16.117], [-3.077, 8.999, 16.176], [-0.925, 2.438, 16.587], [1.336, 5.474, 16.634], [-2.734, 6.412, 17.196], [-0.452, 9.49, 17.164], [1.691, 2.802, 17.552], [3.862, 5.973, 17.73], [-0.852, 4.778, 18.281], [1.474, 7.801, 18.301], [-5.735, 6.415, 18.9], [-3.492, 9.515, 18.986], [1.684, 4.995, 19.559], [-0.354, 2.232, 19.519], [-0.578, 6.988, 20.035], [-2.838, 3.887, 19.991]]}}], "notes_on_the_results": {"notes": ["the search could add or remove atoms at the chemical potentials given, as if from a reservoir, and the interface energy includes what that gained; had the two crystals been their only source, with pure elements left over, the same cells would give 1.37 J/m², or less if those elements reacted in turn", "the valence edge is the highest level on the k-mesh, without spin–orbit coupling, so the gap and the hole barrier may be a little over this method's converged values"]}, "run_times": ["structure search with the learned potential PET-MAD, 2 runs (206 to 211 atoms): 903 to 1,266 s each on 16 vCPUs (AMD EPYC).", "r²SCAN relaxation, 2 runs (206 to 211 atoms): 465 to 1,990 s each on 16 vCPUs (Intel Xeon).", "r²SCAN single point (211 atoms): 338 s on 60 vCPUs (AMD EPYC).", "r²SCAN single point (206 atoms): 391 s on 16 vCPUs (Intel Xeon)."]}